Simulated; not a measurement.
{"subject": "Diffusion of one Ru adatom on Cu(110) under 1.5% of biaxial compression", "series": ["Adatoms on Cu(110) under 1.5% of biaxial compression, in which the adatom changes", "Ru adatoms on Cu(110), under strain, in which the biaxial strain changes"], "substrate": "The cell has Cu₈₄ and one adatom, in 9.92 × 10.52 Å at 90°, and is 23.1 Å high. It was cut from the fcc crystal (a = 3.561 Å in r²SCAN+rVV10), with close-packed rows along x, and its lowest 36 atoms are held. The clean slab was relaxed in each semilocal method, also from one random shake, which found nothing lower by over 0.02 eV. No other reconstruction was tried, whatever the real face does.", "method": {"r²SCAN+rVV10": "Plane-wave PAW in the DFT code, with a cutoff of 450 eV (the middle of a smooth one), 3 × 3 k-points centred on Γ, Gaussian smearing of 0.15 eV extrapolated to zero, and a dipole correction. Spin is collinear, with a free moment. Each site and saddle is converged to 0.03 eV/Å on DFT's own forces, and each saddle's DFT curvature along its path is negative or nearly zero, unless a doubt says otherwise. Forces had an SCF tolerance of 1e-6 eV an atom, which is looser than the default. Each energy had the default, and the program's search for lower electronic states.", "PBEsol": "Converged in the same way at its own lattice constant (+0.1%), with a cutoff of 420 eV. Its points began at r²SCAN+rVV10's, and it had no search of its own for other sites or paths.", "RPBE": "Converged in the same way at its own lattice constant (+3.2%), with a cutoff of 420 eV. Its points began at r²SCAN+rVV10's, and it had no search of its own for other sites or paths.", "search": "The learned potential PET-MAD-S v1.6.0 and then PET-OMat-S v1.0.0, corrected to this case's 23 r²SCAN+rVV10 points, proposed the structures. From 6 unlike places it found 2 sites and traced 4 paths between sites, and 3 exchanges with one surface atom, of which DFT followed the lowest if it came within about 0.6 eV of the hops. Every energy here is DFT's, but which sites a saddle joins, and the stability of each point in other directions, rest on that corrected potential.", "left_out": "The energies have no zero-point or thermal part, and no spin–orbit coupling. The cell is neutral, and the surface has no defects but those named."}, "known_errors": ["No measurement on a strained, capped, alloyed or partly covered metal was compared. Against 87 measured barriers on flat faces, mostly of metals, r²SCAN+rVV10's median error is 26% (0.08 eV), more often too high than too low, which misses our mark of 20%. Between cases that share an adatom or a substrate and differ by over 0.1 eV, it has the right order in 169 of 186 pairs, with a mean error of 47% of the mean difference. The measurements have errors too, and those of different laboratories sometimes differ severalfold. On the 67 that all three have, the median errors are 25% in r²SCAN+rVV10, 26% in PBEsol and 19% in RPBE.", "Against 26 measured adsorption energies of metal atoms, nearly all on metals, r²SCAN+rVV10's median error is 26% (0.53 eV; always guessing the measured median gives 15%), and it binds too strongly in 21. That misses our mark of 10%.", "A harder search from other starts, begun on another potential, was made for 24 random cases of this sort. It changed none of 31 barriers by over 0.03 eV, and 2 more had a value in only one of the searches. Rearranged structures are only met by chance, and it met one over 0.1 eV below the usual search's lowest in 1 of those cases. In one its lowest site was 1.6 eV (20%) higher.", "In 15 random cases on flat metals, two more layers with a finer k-mesh and more vacuum changed barriers by a mean of 0.01 eV (2% of their mean size) and at most 0.03 eV, and adsorption energies by a mean of 0.04 eV (1% or less of their mean size) and at most 0.14 eV. In 1 case the larger cell gave no barrier. In one more the two cells' lowest sites were unlike structures, 2.8 eV apart.", "In 11 random cases on flat metals, a wider cell changed barriers by a mean of 0.01 eV (3% of their mean size) and at most 0.07 eV, and adsorption energies by a mean of 0.04 eV (1% of their mean size) and at most 0.11 eV. In one more the two cells' lowest sites were unlike structures, 1.1 eV apart."], "meanings": "An adsorption energy is from the clean slab and the free atom, and is negative where the atom binds. A barrier for hopping is the highest saddle on the lowest route that was found from the adatom's lowest site to a copy of it, less that site's energy. A structure counts as rearranged, and not as a site, if an atom of the slab has left its place, or if the adatom lies over 2 Å below where it would touch the slab from above (by covalent radii). In an exchange the adatom takes a surface atom's place, and that atom becomes the adatom. Its barrier also counts from the lowest site.", "energies_eV": {"barrier for hopping, in any other direction": {"r²SCAN+rVV10": 1.913, "PBEsol": 2.271, "RPBE": 1.785}, "barrier for exchange with a surface atom": {"r²SCAN+rVV10": 0.342, "PBEsol": 0.277, "RPBE": 0.247}, "adsorption energy": {"r²SCAN+rVV10": -4.413, "PBEsol": -5.121, "RPBE": -3.702}}, "not_found": ["The barrier for hopping in the easiest direction isn't given in r²SCAN+rVV10, PBEsol and RPBE, as r²SCAN+rVV10's lowest route shares its saddle with a downhill exchange, so the atom may be trapped on the way. That route's top lies 0.34, 0.28 and 0.25 eV above the site."], "agreement_between_methods": ["The adsorption energy spans 1.419 eV among these 3 methods, or 32% of their mean size.", "They agree on the sign of each energy that more than one of them gives."], "rates_per_second": {"about": "At 25, 100, 250 and 400 °C, for crossing one copy of that saddle from the site that its barrier counts from, by transition-state theory with no tunnelling or recrossing. Every method takes r²SCAN+rVV10's prefactors, which treat the adatom alone, on a held slab, as a quantum harmonic oscillator. The prefactors haven't been checked against measurements, and an error of 0.1 eV in a barrier changes a rate 49-fold at 25 °C and 5.6-fold at 400 °C.", "hopping, in any other direction": {"prefactor": "5.2e12, 5.1e12, 5.1e12, 5.0e12 (from vibrations of 2.8, 4.5 and 4.9 THz at the site, and 2.8 and 4.4 THz across the saddle)", "r²SCAN+rVV10": "2.4e-20, 7.4e-14, 1.9e-6, 2.4e-2", "PBEsol": "2.1e-26, 1.1e-18, 6.7e-10, 5.0e-5", "RPBE": "3.5e-18, 4.0e-12, 3.2e-5, 2.2e-1", "fastest_over_slowest": "1.6e8, 3.7e6, 4.8e4, 4.4e3"}, "exchange with a surface atom": {"prefactor": "5.2e12, 5.1e12, 5.1e12, 5.0e12 (assumed to be that for hopping in any other direction, so these rates may be tenfold off or more)", "r²SCAN+rVV10": "8.5e6, 1.2e8, 2.6e9, 1.4e10", "PBEsol": "1.1e8, 9.3e8, 1.1e10, 4.3e10", "RPBE": "3.4e8, 2.4e9, 2.1e10, 7.1e10", "fastest_over_slowest": "40, 19, 8.2, 5.1"}}, "routes_in_r²SCAN+rVV10": {"barrier for hopping, in any other direction": "The route runs across the close-packed rows. On the corrected potential the route has 3 moves, of 1.4, 2.5 and 1.4 Å, and advances by (0.0, -3.5) Å.", "barrier for exchange with a surface atom": "On the corrected potential the Cu atom that is pushed out ends 4.4 Å from where the adatom was, across the close-packed rows."}, "sites_and_saddles_in_r²SCAN+rVV10": {"lowest site": {"place": "a hollow of the trough", "nearest_neighbours_A": "1 Cu at 2.46, 4 Cu at 2.50", "height_over_the_clean_slab's_outermost_atom_A": 1.22, "most_displaced_atom_of_the_slab": "Cu, by 0.07 Å", "adatom's_Bader_charge_e": -0.04, "adatom's_Hirshfeld_moment_muB": 2.19, "cell's_moment_muB": 2.18, "change_in_the_work_function_eV": -0.16, "atoms_around_the_adatom_A": "Ru 0.00 0.00 0.00; Cu 0.00 0.00 -2.46; Cu -1.25 1.81 -1.18; Cu -1.25 -1.81 -1.18; Cu 1.25 1.81 -1.18; Cu 1.25 -1.81 -1.18; Cu -2.47 0.00 -2.33; Cu 2.48 0.00 -2.33"}, "saddle of the hop in the easiest direction, whose barrier isn't given": {"energy_over_the_lowest_site_eV": 0.342, "nearest_neighbours_A": "1 Cu at 2.42, 2 Cu at 2.44, 1 Cu at 2.55, 1 Cu at 2.64, 1 Cu at 2.83", "height_over_the_clean_slab's_outermost_atom_A": 0.98, "most_displaced_atom_of_the_slab": "Cu, by 0.94 Å, with its neighbours 1 Cu at 2.35, 1 Cu at 2.36, 1 Ru at 2.44, 1 Cu at 2.50, 1 Cu at 2.59, 1 Cu at 2.67 Å", "adatom's_Bader_charge_e": -0.1, "adatom's_Hirshfeld_moment_muB": 1.95, "cell's_moment_muB": 1.91, "change_in_the_work_function_eV": -0.04, "adatom's_rough_share_of_the_motion_along_the_path": 0.41, "atoms_around_the_adatom_A": "Ru 0.00 0.00 0.00; Cu 0.72 0.26 -2.29; Cu -0.58 2.17 -0.95; Cu -0.57 -2.32 -0.51; Cu 1.84 -1.49 -0.94; Cu -1.70 0.21 -2.01; Cu 1.88 1.91 -0.91; Cu -2.92 -1.57 -0.92; Cu -3.01 2.02 -0.95; Cu -0.53 -1.52 -3.43; Cu 3.19 0.22 -2.13; Cu -0.53 2.02 -3.45; Cu 0.73 -3.29 -2.23"}, "saddle of the hop in another direction": {"energy_over_the_lowest_site_eV": 1.913, "place": "a short bridge, on a row", "nearest_neighbours_A": "2 Cu at 2.40", "height_over_the_clean_slab's_outermost_atom_A": 1.99, "most_displaced_atom_of_the_slab": "Cu, by 0.07 Å", "adatom's_Bader_charge_e": 0.08, "adatom's_Hirshfeld_moment_muB": 2.92, "cell's_moment_muB": 3.21, "change_in_the_work_function_eV": -0.31, "adatom's_rough_share_of_the_motion_along_the_path": 0.94, "atoms_around_the_adatom_A": "Ru 0.00 0.00 0.00; Cu 1.30 0.00 -2.02; Cu -1.30 0.00 -2.01; Cu -0.01 1.74 -3.15; Cu -0.01 -1.75 -3.15; Cu 1.23 3.48 -1.97; Cu -1.24 3.48 -1.97; Cu 1.23 -3.49 -1.97; Cu -1.25 -3.49 -1.97; Cu 3.73 0.00 -1.99; Cu -3.74 0.00 -1.99"}, "end of the exchange": {"nearest_neighbours_A": "1 Cu at 2.49, 1 Cu at 2.51, 2 Cu at 2.52, 1 Cu at 2.53, 1 Cu at 2.54, 1 Cu at 2.56, 1 Cu at 2.61", "height_over_the_clean_slab's_outermost_atom_A": 0.14, "most_displaced_atom_of_the_slab": "Cu, by 2.55 Å, with its neighbours 2 Cu at 2.40, 1 Cu at 2.43, 1 Cu at 2.48, 1 Ru at 2.49 Å", "place": "in the place of the atom that it pushed out", "adatom's_Bader_charge_e": -0.11, "adatom's_Hirshfeld_moment_muB": 1.51, "cell's_moment_muB": 1.67, "change_in_the_work_function_eV": 0.01, "atoms_around_the_adatom_A": "Ru 0.00 0.00 0.00; Cu -1.41 -1.78 1.04; Cu 2.51 0.01 -0.12; Cu 1.25 -1.76 -1.30; Cu -1.24 1.76 -1.32; Cu -2.53 0.06 -0.09; Cu 1.25 1.77 -1.32; Cu -1.25 -1.77 -1.36; Cu 0.01 0.00 -2.61; Cu 0.00 3.49 -0.13; Cu -0.02 -3.51 -0.08; Cu -2.48 0.00 -2.61; Cu 2.49 -0.01 -2.61"}, "other site 1": {"energy_over_the_lowest_site_eV": 0.216, "nearest_neighbours_A": "1 Cu at 2.45, 2 Cu at 2.46, 1 Cu at 2.51, 1 Cu at 2.64, 1 Cu at 2.65", "height_over_the_clean_slab's_outermost_atom_A": 0.8, "most_displaced_atom_of_the_slab": "Cu, by 1.40 Å, with its neighbours 2 Cu at 2.37, 1 Ru at 2.45, 1 Cu at 2.46, 2 Cu at 2.61 Å", "adatom's_Bader_charge_e": -0.09, "adatom's_Hirshfeld_moment_muB": 1.92, "cell's_moment_muB": 1.98, "change_in_the_work_function_eV": -0.01, "atoms_around_the_adatom_A": "Ru 0.00 0.00 0.00; Cu 0.00 -2.44 -0.11; Cu 1.24 0.56 -2.05; Cu -1.24 0.56 -2.05; Cu 0.00 2.38 -0.78; Cu 2.23 -1.23 -0.73; Cu -2.23 -1.23 -0.73; Cu 2.46 2.24 -0.77; Cu -2.46 2.24 -0.77; Cu 0.00 -1.24 -3.24; Cu 1.24 -3.03 -2.04; Cu -1.25 -3.03 -2.04; Cu 0.00 2.31 -3.31"}}, "clean_surface": {"work_function_eV": {"r²SCAN+rVV10": 4.38, "PBEsol": 4.43, "RPBE": 4.14}, "top_layer's_d_band_centre_from_the_Fermi_level_eV": {"r²SCAN+rVV10": {"Cu": -2.48}}}, "free_atom": {"moment_muB": {"r²SCAN+rVV10": 4.0, "PBEsol": 4.0, "RPBE": 4.0}}, "run_times": ["r²SCAN+rVV10 relaxation of a bulk metal in the DFT code (1 atoms): 8 s on 8 vCPUs (AMD EPYC).", "r²SCAN+rVV10 relaxation of a clean slab (84 atoms): 403 s on 16 vCPUs (AMD EPYC).", "search for sites and paths on the learned potential PET-MAD-S v1.6.0 (85 atoms): 239 s on 8 vCPUs (Intel Xeon).", "r²SCAN+rVV10 single points that steer the search in the DFT code, 5 runs (85 atoms): 159 to 582 s each on 16 vCPUs (AMD EPYC, AMD EPYC 9755, Intel Xeon, Intel Xeon 6975P-C).", "search for sites and paths on the learned potential PET-OMat-S v1.0.0, corrected to the DFT points so far, 6 runs (85 atoms): 125 to 249 s each on 8 vCPUs (AMD EPYC).", "r²SCAN+rVV10 points that settle a minimum, and its search for lower states, in the DFT code, 2 runs (85 atoms): 337 to 1,126 s each on 16 vCPUs (AMD EPYC 9R45, Intel Xeon).", "r²SCAN+rVV10 points that settle a saddle, and its search for lower states, in the DFT code, 2 runs (85 atoms): 1,161 to 1,233 s each on 16 vCPUs (Intel Xeon, Intel Xeon 6975P-C).", "r²SCAN+rVV10 single point of a clean slab, with the search for lower states, in the DFT code (84 atoms): 498 s on 16 vCPUs (AMD EPYC).", "r²SCAN+rVV10 states of a free atom in the DFT code (1 atoms): 40 s on 8 vCPUs (AMD EPYC).", "r²SCAN+rVV10 single points for the adatom's vibrations in the DFT code, 2 runs (85 atoms): 873 to 1,524 s each on 16 vCPUs (Intel Xeon, Intel Xeon 6975P-C).", "PBEsol relaxation of a bulk metal in the DFT code (1 atoms): 7 s on 8 vCPUs (AMD EPYC).", "PBEsol relaxation of a clean slab, 2 runs (84 atoms): 37 to 321 s each on 16 vCPUs (AMD EPYC).", "PBEsol single point of a clean slab, with the search for lower states, in the DFT code (84 atoms): 442 s on 16 vCPUs (Intel Xeon).", "PBEsol states of a free atom in the DFT code (1 atoms): 14 s on 8 vCPUs (AMD EPYC).", "PBEsol points that settle a minimum, and its search for lower states, in the DFT code, 2 runs (85 atoms): 431 to 730 s each on 16 vCPUs (Intel Xeon).", "PBEsol points that settle a saddle, and its search for lower states, in the DFT code, 2 runs (85 atoms): 456 to 586 s each on 16 vCPUs (Intel Xeon, Intel Xeon 6975P-C).", "RPBE relaxation of a bulk metal in the DFT code (1 atoms): 6 s on 8 vCPUs (AMD EPYC).", "RPBE relaxation of a clean slab, 2 runs (84 atoms): 31 to 713 s each on 16 vCPUs (AMD EPYC, Intel Xeon).", "RPBE single point of a clean slab, with the search for lower states, in the DFT code (84 atoms): 441 s on 16 vCPUs (Intel Xeon).", "RPBE states of a free atom in the DFT code (1 atoms): 16 s on 8 vCPUs (AMD EPYC).", "RPBE points that settle a minimum, and its search for lower states, in the DFT code, 2 runs (85 atoms): 525 to 569 s each on 16 vCPUs (AMD EPYC, AMD EPYC 9755).", "RPBE points that settle a saddle, and its search for lower states, in the DFT code, 2 runs (85 atoms): 510 to 537 s each on 16 vCPUs (AMD EPYC).", "r²SCAN+rVV10 points that settle a minimum, and its search for lower states, in the DFT code (85 atoms): 39 s on one H100.", "r²SCAN+rVV10 points that settle a saddle, and its search for lower states, in the DFT code (85 atoms): 58 s on one H100.", "PBEsol points that settle a saddle, and its search for lower states, in the DFT code (85 atoms): 46 s on one H100.", "RPBE points that settle a saddle, and its search for lower states, in the DFT code (85 atoms): 38 s on one H100."]}